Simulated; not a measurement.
{"formula": "Mn2Al3", "space_group": "P4_132", "property": "dilute substitutional solute", "of": {"solute": "Au"}, "method": {"name": "r²SCAN supercell, relaxed in a fixed cell and corrected for its strain", "program": "dft", "known_error": "In pure non-magnetic metals, plain r²SCAN missed 22 measured heats of solution by 0.13 eV on average and up to 0.5, 32 changes of volume by 0.6 Å³ and up to 3.8, with transition metals' the worst, and 18 bindings with a vacancy by 0.07 eV and up to 0.2, and all three heats at saturation were 0.3 to 0.7 eV too high; no compound was checked; no magnet was checked in this functional."}, "notes": ["One atom of Au took the place of one of Al or Mn in an antiferromagnetic supercell of 80 atoms that repeats every 11.3 Å, and the atoms were relaxed in the fixed cell. Each of six unlike sites was calculated.", "The remaining notes are on the crystal's structure and ground state.", "r²SCAN can give a metal moments that are too large, or that the real one lacks, and can choose the wrong order."], "caution": "The crystal's structure or ground state is in some doubt; see the notes after the results.", "structure": {"cell": {"a": 6.538}, "sites": [["Mn", "8c", 0.0638, 0.0638, 0.0638], ["Al", "12d", 0.125, 0.2011, 0.4511]], "relaxed_in": "r²SCAN", "starting_structure": "a calculated one from the Materials Project"}, "values": {"replaces": "Al", "heat_of_solution_from_its_element_eV": -0.51, "chemical_potential_of_the_replaced_atom_for_that_heat_from_its_element_eV": -0.16, "heat_of_solution_at_saturation_eV": 0.62, "change_of_volume_Å3_per_solute_atom": 3.8}, "ground_state": {"method": "r²SCAN", "program": "dft", "energy_above_hull_meV_per_atom": 92, "magnetic_order": "antiferromagnetic"}, "notes_on_the_results": {"notes": ["Its heat of solution on Al is −0.51 eV, counted from fcc Au (space group Fm-3m), so dissolving it gives off heat. By these energies the host lies above a mixture of other phases, and so can't grow in equilibrium. The conditions that those would set stand in for its growth, with a chemical potential, counted from the element at 0 K, of −0.16 eV for Al. The heat would be −0.42 eV on Al, −0.40 eV on Al, −0.35 eV on Al, 0.05 eV on Mn and 0.09 eV on Mn. At saturation the heat on Al is 0.62 eV, with chemical potentials, counted from the elements at 0 K, of −1.13 eV for Au and −0.16 eV for Al, in equilibrium with solid Mn₃Al₅ from Alexandria, solid MnAl from the Materials Project and solid AuAl₂ from the Materials Project. That heat depends on how stable solid Mn₃Al₅ really is, for which only a predicted structure was used. The higher the heat at saturation, the less dissolves. The host lies 92 meV per atom above its competing phases of other formulas, and is taken as level with them for the chemical potentials, which is a convention: setting them by the host and some of those phases could move a heat by many times that much.", "With the Au on Al, relaxing moves the nearest atoms: 6 Mn by 0.06 Å outwards; 6 Al by 0.03 Å inwards. The Au stays on the site, and as nearest neighbours has 6 Al at 2.73 Å and 6 Mn at 2.73 to 2.81 Å. By the cell's stress and the host's bulk modulus, each atom of Au would swell the crystal by 3.8 Å³, or 27% of a mean atom's volume. The Au has next to no moment.", "On Al the Au would change the volume by +3.3 Å³, and has 6 Al at 2.69 to 2.75 Å and 6 Mn at 2.72 to 2.85 Å. On Al it would change the volume by +3.2 Å³, and has 6 Al at 2.70 to 2.78 Å and 6 Mn at 2.73 to 2.86 Å. On Al it would change the volume by +3.5 Å³, and has 6 Al at 2.68 to 2.74 Å and 6 Mn at 2.75 to 2.84 Å. On Mn it would change the volume by +12.9 Å³, and has 9 Al at 2.56 to 2.97 Å and 3 Mn at 2.59 Å.", "No site between the atoms was calculated. Each cell was relaxed again after the Au had been pushed 0.3 Å off its place, so that no symmetry could hold it. That gained no more than 0.02 eV. A lower form may still have been missed. Zero-point motion and the entropy of vibrations are left out.", "The remaining notes are on the crystal's structure and ground state.", "In its magnetic order, a distortion strains the crystal by up to 0.9% and shifts atoms by up to 0.04 Å, which is averaged out in the structure that is given."]}, "run_times": {"this_property": ["Choice of a supercell: 1 s on 16 vCPUs (Intel Xeon).", "r²SCAN single point (40 atoms, 250 k-points, spin-polarised): 69 s on 16 vCPUs (AMD EPYC).", "r²SCAN single point, 8 runs (spin-polarised): from 49 s (40 atoms, 250 k-points) to 8.2 min (80 atoms, 5×5×5 k-mesh) on 16 vCPUs (AMD EPYC), summing to 48 min.", "r²SCAN relaxation in a fixed cell, 18 runs (80 atoms, 16 k-points, spin-polarised): from 90 s (4 steps) to 2.5 min (5 steps) on 16 vCPUs (AMD EPYC), summing to 36 min.", "Together these used 23 vCPU-hours.", "Its runs, timed or not, include those on the perfect crystal, but not any shared ones behind its elements' energies and its competing phases."]}}